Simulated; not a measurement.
{"material": "amorphous La₀.₈Be₀.₂O₁.₄ on GaN", "family": "amorphous insulators on GaN and silicon carbide", "design": {"channel": "GaN", "host": "La", "guest": "Be", "share": 0.2, "nitrogen": 0}, "what": "one periodic stack of amorphous La₀.₈Be₀.₂O₁.₄ and GaN(0001), with two interfaces", "formula": "Be9Ga120La36H18N120O72", "method": "Quenched from the melt with the learned potential PET-MAD, and partly relaxed in r²SCAN with the channel's inner planes held. The barriers use this stack's line-up, HSE06 edges for the channel, and dielectric-dependent PBE0 edges for the vibrating glass. The channel is two mirrored halves, whose backs are capped with hydrogen and face each other across a gap.", "check_against_measurements": {"summary": "Barriers for holes were compared with 18 photoemission values from three groups, mostly of simple oxides on GaN. A change of insulator within one group's values was 0.63 eV off, against 1.03 eV for predicting no change, but among the metal oxides alone it was hardly better than predicting no change. Barriers for electrons failed the same check (1.6 eV off, no better than no change), and oxynitrides, the interface's own dipole and the other properties are unchecked.", "properties": {"barrier for holes": {"bar": "missed, with an error in a change of 0.63 eV, where 0.5 was allowed and predicting no change gives 1.03", "least_change_taken_as_resolved": "0.65 eV"}}, "failed": {"barrier for electrons": "an error in a change of 1.63 eV, against a bar of 0.50 and 1.60 for predicting no change"}}, "known_limit": "Against 12 measured cases on GaN and SiC, ten of this method's conduction edges were within about 0.8 eV, as often high as low. MgO's was about 3 eV too low, and that of an oxide of Al and Ti 1.5 eV too high. So a change in the barrier for electrons between insulators was no better than predicting none.", "caveats": ["By our own rule, a cell is partly crystallised if its cations' strongest Bragg peak is over half a perfect crystal's. Glassy ones have 0.15 to 0.4 of it, and some lie between.", "The hybrid's gaps of these glasses can miss those of real films by about 2 eV either way. Silica's is 9.9 eV against a measured 8.9 (Afanas'ev and Stesmans, 2000), and MgO's barriers on GaN are 2.3 eV for holes and 0.1 for electrons, against a measured 1.2 and 2.8 (Supardan and colleagues, 2019)."], "against_photoemission": "This very pair wasn't compared. In the check's La₂O₃ on GaN, the barrier for holes is 0.97 eV below one group's measured value. This design may miss by another amount.", "quench_ps": 13.8, "partly_crystallised": false, "strongest_bragg_peak_of_the_cations": 0.35, "barriers_ev": {"electrons": 1.161, "holes": 0.92}, "r2scan_gap_at_one_k_point_ev": 2.328, "largest_force_left_ev_angstrom": 0.167, "structure_from_learned_potential": {"lattice_angstrom": [[9.567, 5.524, 0.0], [-9.567, 5.524, 0.0], [0.0, 0.0, 47.635]], "sites_fractional": [["Ga", 0.0018, 0.4975, 0.5867], ["Ga", 0.1605, 0.8261, 0.5871], ["Ga", 0.0035, 0.0018, 0.5869], ["Ga", 0.1638, 0.3274, 0.5908], ["Ga", 0.3328, 0.6647, 0.5896], ["Ga", 0.3341, 0.1582, 0.5926], ["Ga", 0.4998, 0.4946, 0.5822], ["Ga", 0.6708, 0.8349, 0.5904], ["Ga", 0.4993, 0.9923, 0.5898], ["Ga", 0.6759, 0.3284, 0.589], ["Ga", 0.8358, 0.6606, 0.5907], ["Ga", 0.8341, 0.1655, 0.5863], ["N", 0.1685, 0.6633, 0.5744], ["N", 0.3322, 0.9944, 0.5764], ["N", 0.1754, 0.1686, 0.5758], ["N", 0.3316, 0.4944, 0.5764], ["N", 0.5017, 0.8272, 0.5757], ["N", 0.5035, 0.3276, 0.5776], ["N", 0.6686, 0.6638, 0.577], ["N", 0.8333, 0.9977, 0.5746], ["N", 0.6635, 0.1589, 0.5747], ["N", 0.834, 0.4978, 0.5746], ["N", 0.995, 0.8301, 0.575], ["N", 0.0035, 0.332, 0.5744], ["Ga", 0.1671, 0.6664, 0.534], ["Ga", 0.3335, 0.9996, 0.5351], ["Ga", 0.1687, 0.1677, 0.5349], ["Ga", 0.3308, 0.4993, 0.5342], ["Ga", 0.5004, 0.8328, 0.5349], ["Ga", 0.5, 0.3299, 0.5345], ["Ga", 0.6693, 0.6687, 0.5344], ["Ga", 0.833, 0.9995, 0.5341], ["Ga", 0.6658, 0.1651, 0.5341], ["Ga", 0.8334, 0.5002, 0.5342], ["Ga", 0.9992, 0.8328, 0.5342], ["Ga", 0.0008, 0.3333, 0.5339], ["N", 0.0, 0.5, 0.5211], ["N", 0.1667, 0.8333, 0.5211], ["N", 0.0, 0.0, 0.5211], ["N", 0.1667, 0.3333, 0.5211], ["N", 0.3333, 0.6667, 0.5211], ["N", 0.3333, 0.1667, 0.5211], ["N", 0.5, 0.5, 0.5211], ["N", 0.6667, 0.8333, 0.5211], ["N", 0.5, 0.0, 0.5211], ["N", 0.6667, 0.3333, 0.5211], ["N", 0.8333, 0.6667, 0.5211], ["N", 0.8333, 0.1667, 0.5211], ["Ga", 0.0, 0.5, 0.48], ["Ga", 0.1667, 0.8333, 0.48], ["Ga", 0.0, 0.0, 0.48], ["Ga", 0.1667, 0.3333, 0.48], ["Ga", 0.3333, 0.6667, 0.48], ["Ga", 0.3333, 0.1667, 0.48], ["Ga", 0.5, 0.5, 0.48], ["Ga", 0.6667, 0.8333, 0.48], ["Ga", 0.5, 0.0, 0.48], ["Ga", 0.6667, 0.3333, 0.48], ["Ga", 0.8333, 0.6667, 0.48], ["Ga", 0.8333, 0.1667, 0.48], ["N", 0.1667, 0.6667, 0.4665], ["N", 0.3333, 1.0, 0.4665], ["N", 0.1667, 0.1667, 0.4665], ["N", 0.3333, 0.5, 0.4665], ["N", 0.5, 0.8333, 0.4665], ["N", 0.5, 0.3333, 0.4665], ["N", 0.6667, 0.6667, 0.4665], ["N", 0.8333, 1.0, 0.4665], ["N", 0.6667, 0.1667, 0.4665], ["N", 0.8333, 0.5, 0.4665], ["N", 0.0, 0.8333, 0.4665], ["N", 1.0, 0.3333, 0.4665], ["Ga", 0.1667, 0.6667, 0.4254], ["Ga", 0.3333, 1.0, 0.4254], ["Ga", 0.1667, 0.1667, 0.4254], ["Ga", 0.3333, 0.5, 0.4254], ["Ga", 0.5, 0.8333, 0.4254], ["Ga", 0.5, 0.3333, 0.4254], ["Ga", 0.6667, 0.6667, 0.4254], ["Ga", 0.8333, 1.0, 0.4254], ["Ga", 0.6667, 0.1667, 0.4254], ["Ga", 0.8333, 0.5, 0.4254], ["Ga", 0.0, 0.8333, 0.4254], ["Ga", 1.0, 0.3333, 0.4254], ["N", 0.0, 0.5, 0.412], ["N", 0.1667, 0.8333, 0.412], ["N", 0.0, 0.0, 0.412], ["N", 0.1667, 0.3333, 0.412], ["N", 0.3333, 0.6667, 0.412], ["N", 0.3333, 0.1667, 0.412], ["N", 0.5, 0.5, 0.412], ["N", 0.6667, 0.8333, 0.412], ["N", 0.5, 0.0, 0.412], ["N", 0.6667, 0.3333, 0.412], ["N", 0.8333, 0.6667, 0.412], ["N", 0.8333, 0.1667, 0.412], ["Ga", 0.0, 0.5, 0.3709], ["Ga", 0.1667, 0.8333, 0.3709], ["Ga", 0.0, 0.0, 0.3709], ["Ga", 0.1667, 0.3333, 0.3709], ["Ga", 0.3333, 0.6667, 0.3709], ["Ga", 0.3333, 0.1667, 0.3709], ["Ga", 0.5, 0.5, 0.3709], ["Ga", 0.6667, 0.8333, 0.3709], ["Ga", 0.5, 0.0, 0.3709], ["Ga", 0.6667, 0.3333, 0.3709], ["Ga", 0.8333, 0.6667, 0.3709], ["Ga", 0.8333, 0.1667, 0.3709], ["N", 0.1667, 0.6667, 0.3575], ["N", 0.3333, 1.0, 0.3575], ["N", 0.1667, 0.1667, 0.3575], ["N", 0.3333, 0.5, 0.3575], ["N", 0.5, 0.8333, 0.3575], ["N", 0.5, 0.3333, 0.3575], ["N", 0.6667, 0.6667, 0.3575], ["N", 0.8333, 1.0, 0.3575], ["N", 0.6667, 0.1667, 0.3575], ["N", 0.8333, 0.5, 0.3575], ["N", 0.0, 0.8333, 0.3575], ["N", 1.0, 0.3333, 0.3575], ["H", 0.3333, 1.0, 0.3361], ["H", 0.1667, 0.1667, 0.3361], ["H", 0.3333, 0.5, 0.3361], ["H", 0.5, 0.8333, 0.3361], ["H", 0.6667, 0.6667, 0.3361], ["H", 0.6667, 0.1667, 0.3361], ["H", 0.8333, 0.5, 0.3361], ["H", 0.0, 0.8333, 0.3361], ["H", 1.0, 0.3333, 0.3361], ["Ga", 0.0027, 0.5041, 0.0017], ["Ga", 0.1737, 0.8391, 0.0005], ["Ga", 0.0008, 0.0047, 0.0007], ["Ga", 0.1666, 0.3343, 0.9972], ["Ga", 0.3365, 0.6675, 0.0023], ["Ga", 0.3372, 0.1688, 0.9965], ["Ga", 0.5043, 0.5023, 0.9994], ["Ga", 0.6694, 0.828, 0.0017], ["Ga", 0.5016, 0.9984, 0.9992], ["Ga", 0.6768, 0.3358, 0.9974], ["Ga", 0.8454, 0.6731, 0.9989], ["Ga", 0.8318, 0.1656, 0.0097], ["N", 0.1692, 0.6703, 0.0144], ["N", 0.3395, 0.0062, 0.013], ["N", 0.1709, 0.1706, 0.0119], ["N", 0.3336, 0.4964, 0.013], ["N", 0.5063, 0.8352, 0.0142], ["N", 0.5058, 0.3336, 0.011], ["N", 0.6729, 0.6645, 0.0137], ["N", 0.8332, 0.9988, 0.015], ["N", 0.6657, 0.1671, 0.0141], ["N", 0.8354, 0.5024, 0.0134], ["N", 0.0064, 0.841, 0.0135], ["N", 0.0017, 0.3333, 0.0138], ["Ga", 0.1673, 0.668, 0.055], ["Ga", 0.334, 0.0015, 0.054], ["Ga", 0.1685, 0.1678, 0.0535], ["Ga", 0.3336, 0.4989, 0.0542], ["Ga", 0.501, 0.8342, 0.0548], ["Ga", 0.5004, 0.3328, 0.0531], ["Ga", 0.6674, 0.6653, 0.0545], ["Ga", 0.8334, 0.9975, 0.0562], ["Ga", 0.6635, 0.1669, 0.0554], ["Ga", 0.8326, 0.5002, 0.0543], ["Ga", 0.0007, 0.8338, 0.0544], ["Ga", 0.0033, 0.3358, 0.0555], ["N", 0.0, 0.5, 0.068], ["N", 0.1667, 0.8333, 0.068], ["N", 0.0, 0.0, 0.068], ["N", 0.1667, 0.3333, 0.068], ["N", 0.3333, 0.6667, 0.068], ["N", 0.3333, 0.1667, 0.068], ["N", 0.5, 0.5, 0.068], ["N", 0.6667, 0.8333, 0.068], ["N", 0.5, 0.0, 0.068], ["N", 0.6667, 0.3333, 0.068], ["N", 0.8333, 0.6667, 0.068], ["N", 0.8333, 0.1667, 0.068], ["Ga", 0.0, 0.5, 0.109], ["Ga", 0.1667, 0.8333, 0.109], ["Ga", 0.0, 0.0, 0.109], ["Ga", 0.1667, 0.3333, 0.109], ["Ga", 0.3333, 0.6667, 0.109], ["Ga", 0.3333, 0.1667, 0.109], ["Ga", 0.5, 0.5, 0.109], ["Ga", 0.6667, 0.8333, 0.109], ["Ga", 0.5, 0.0, 0.109], ["Ga", 0.6667, 0.3333, 0.109], ["Ga", 0.8333, 0.6667, 0.109], ["Ga", 0.8333, 0.1667, 0.109], ["N", 0.1667, 0.6667, 0.1225], ["N", 0.3333, 1.0, 0.1225], ["N", 0.1667, 0.1667, 0.1225], ["N", 0.3333, 0.5, 0.1225], ["N", 0.5, 0.8333, 0.1225], ["N", 0.5, 0.3333, 0.1225], ["N", 0.6667, 0.6667, 0.1225], ["N", 0.8333, 1.0, 0.1225], ["N", 0.6667, 0.1667, 0.1225], ["N", 0.8333, 0.5, 0.1225], ["N", 0.0, 0.8333, 0.1225], ["N", 1.0, 0.3333, 0.1225], ["Ga", 0.1667, 0.6667, 0.1636], ["Ga", 0.3333, 1.0, 0.1636], ["Ga", 0.1667, 0.1667, 0.1636], ["Ga", 0.3333, 0.5, 0.1636], ["Ga", 0.5, 0.8333, 0.1636], ["Ga", 0.5, 0.3333, 0.1636], ["Ga", 0.6667, 0.6667, 0.1636], ["Ga", 0.8333, 1.0, 0.1636], ["Ga", 0.6667, 0.1667, 0.1636], ["Ga", 0.8333, 0.5, 0.1636], ["Ga", 0.0, 0.8333, 0.1636], ["Ga", 1.0, 0.3333, 0.1636], ["N", 0.0, 0.5, 0.177], ["N", 0.1667, 0.8333, 0.177], ["N", 0.0, 0.0, 0.177], ["N", 0.1667, 0.3333, 0.177], ["N", 0.3333, 0.6667, 0.177], ["N", 0.3333, 0.1667, 0.177], ["N", 0.5, 0.5, 0.177], ["N", 0.6667, 0.8333, 0.177], ["N", 0.5, 0.0, 0.177], ["N", 0.6667, 0.3333, 0.177], ["N", 0.8333, 0.6667, 0.177], ["N", 0.8333, 0.1667, 0.177], ["Ga", 0.0, 0.5, 0.2181], ["Ga", 0.1667, 0.8333, 0.2181], ["Ga", 0.0, 0.0, 0.2181], ["Ga", 0.1667, 0.3333, 0.2181], ["Ga", 0.3333, 0.6667, 0.2181], ["Ga", 0.3333, 0.1667, 0.2181], ["Ga", 0.5, 0.5, 0.2181], ["Ga", 0.6667, 0.8333, 0.2181], ["Ga", 0.5, 0.0, 0.2181], ["Ga", 0.6667, 0.3333, 0.2181], ["Ga", 0.8333, 0.6667, 0.2181], ["Ga", 0.8333, 0.1667, 0.2181], ["N", 0.1667, 0.6667, 0.2315], ["N", 0.3333, 1.0, 0.2315], ["N", 0.1667, 0.1667, 0.2315], ["N", 0.3333, 0.5, 0.2315], ["N", 0.5, 0.8333, 0.2315], ["N", 0.5, 0.3333, 0.2315], ["N", 0.6667, 0.6667, 0.2315], ["N", 0.8333, 1.0, 0.2315], ["N", 0.6667, 0.1667, 0.2315], ["N", 0.8333, 0.5, 0.2315], ["N", 0.0, 0.8333, 0.2315], ["N", 1.0, 0.3333, 0.2315], ["H", 0.3333, 1.0, 0.2529], ["H", 0.1667, 0.1667, 0.2529], ["H", 0.3333, 0.5, 0.2529], ["H", 0.5, 0.8333, 0.2529], ["H", 0.6667, 0.6667, 0.2529], ["H", 0.6667, 0.1667, 0.2529], ["H", 0.8333, 0.5, 0.2529], ["H", 0.0, 0.8333, 0.2529], ["H", 1.0, 0.3333, 0.2529], ["O", 0.5142, 0.52, 0.9604], ["O", 0.7026, 0.8282, 0.9631], ["O", 0.1382, 0.9661, 0.6796], ["La", 0.5322, 0.5634, 0.7969], ["Be", 0.8243, 0.5192, 0.832], ["La", 0.1676, 0.0171, 0.7287], ["O", 0.134, 0.4832, 0.7146], ["O", 0.5198, 0.8184, 0.7527], ["La", 0.2263, 0.3748, 0.7505], ["O", 0.946, 0.1068, 0.6677], ["O", 0.1406, 0.4037, 0.8412], ["O", 0.9179, 0.0128, 0.8462], ["Be", 0.9923, 0.6408, 0.6377], ["Be", 0.1609, 0.4163, 0.8092], ["O", 0.7172, 0.7855, 0.8965], ["O", 0.3602, 0.9641, 0.7199], ["O", 0.8864, 0.3361, 0.6715], ["La", 0.3068, 0.94, 0.8731], ["La", 0.9306, 0.3008, 0.9374], ["O", 0.1429, 0.3311, 0.9583], ["O", 0.2292, 0.0944, 0.8942], ["O", 0.4022, 0.933, 0.7893], ["O", 0.4974, 0.9686, 0.628], ["O", 0.7227, 0.011, 0.7119], ["La", 0.9137, 0.7216, 0.7813], ["O", 0.9415, 0.9204, 0.7498], ["O", 0.2868, 0.7599, 0.8448], ["Be", 0.8217, 0.9711, 0.9527], ["Be", 0.9808, 0.1606, 0.6357], ["La", 0.5095, 0.6626, 0.6573], ["O", 0.7365, 0.3443, 0.8356], ["O", 0.6893, 0.8387, 0.6291], ["O", 0.6978, 0.4595, 0.6988], ["La", 0.5826, 0.9001, 0.8079], ["O", 0.1906, 0.8549, 0.9619], ["O", 0.0898, 0.7854, 0.9003], ["La", 0.5505, 0.3747, 0.7369], ["La", 0.3011, 0.7228, 0.7284], ["La", 0.2007, 0.7229, 0.8008], ["O", 0.9878, 0.2314, 0.8909], ["O", 0.3309, 0.1725, 0.9567], ["O", 0.9715, 0.0209, 0.9624], ["La", 0.3377, 0.3843, 0.9296], ["La", 0.2207, 0.2008, 0.6641], ["Be", 0.6406, 0.1868, 0.8524], ["O", 0.0891, 0.7068, 0.7504], ["O", 0.2948, 0.2057, 0.7613], ["O", 0.5592, 0.3946, 0.9108], ["O", 0.3467, 0.6811, 0.9647], ["La", 0.1431, 0.1984, 0.863], ["O", 0.1209, 0.7887, 0.6246], ["O", 0.0103, 0.496, 0.9638], ["O", 0.4759, 0.1503, 0.8503], ["La", 0.9336, 0.2159, 0.7085], ["La", 0.8199, 0.3125, 0.7877], ["O", 0.5131, 0.001, 0.9611], ["O", 0.0093, 0.0351, 0.6245], ["La", 0.7103, 0.6167, 0.9324], ["O", 0.1142, 0.9321, 0.8049], ["O", 0.4116, 0.3526, 0.8199], ["O", 0.3209, 0.6458, 0.6277], ["O", 0.9856, 0.4938, 0.6257], ["La", 0.5778, 0.3342, 0.6604], ["La", 0.6996, 0.7904, 0.7327], ["O", 0.0533, 0.2968, 0.7896], ["La", 0.7974, 0.7698, 0.8517], ["La", 0.5467, 0.3816, 0.8616], ["La", 0.5214, 0.8218, 0.9356], ["La", 0.3735, 0.1317, 0.8], ["O", 0.2799, 0.5508, 0.7946], ["O", 0.8238, 0.3184, 0.7387], ["O", 0.5583, 0.7044, 0.8384], ["O", 0.7148, 0.2256, 0.8856], ["La", 0.7509, 0.028, 0.8836], ["La", 0.3492, 0.5977, 0.864], ["La", 0.1144, 0.9685, 0.9354], ["O", 0.5422, 0.1064, 0.6803], ["O", 0.7598, 0.8195, 0.7977], ["O", 0.8848, 0.6955, 0.961], ["La", 0.9353, 0.3846, 0.8632], ["O", 0.4281, 0.4317, 0.6582], ["O", 0.139, 0.208, 0.7143], ["O", 0.8572, 0.1891, 0.625], ["O", 0.5823, 0.2362, 0.7727], ["O", 0.0476, 0.6517, 0.6706], ["O", 0.4571, 0.5221, 0.7463], ["O", 0.7582, 0.0767, 0.7801], ["O", 0.6749, 0.0743, 0.8401], ["La", 0.5374, 0.1759, 0.9302], ["O", 0.8812, 0.5962, 0.864], ["O", 0.7319, 0.5929, 0.7544], ["O", 0.1318, 0.3096, 0.6298], ["O", 0.9969, 0.5141, 0.9026], ["O", 0.3473, 0.3929, 0.8785], ["Be", 0.9863, 0.6399, 0.8888], ["O", 0.7214, 0.5704, 0.8218], ["La", 0.6864, 0.036, 0.6587], ["La", 0.9199, 0.5306, 0.7116], ["Be", 0.8592, 0.3392, 0.6379], ["La", 0.9089, 0.8532, 0.6569], ["O", 0.4754, 0.9494, 0.9008], ["La", 0.1489, 0.5072, 0.6607], ["La", 0.1692, 0.665, 0.9366], ["O", 0.9531, 0.551, 0.8105], ["O", 0.7089, 0.3174, 0.9598], ["O", 0.7089, 0.764, 0.686], ["O", 0.7795, 0.0549, 0.9334], ["O", 0.399, 0.2111, 0.7012], ["O", 0.8488, 0.6475, 0.6295], ["Be", 0.4316, 0.0933, 0.7002], ["La", 0.2954, 0.8907, 0.656], ["O", 0.3393, 0.6108, 0.9106], ["La", 0.5928, 0.0556, 0.7433], ["La", 0.9534, 0.042, 0.7934], ["O", 0.3485, 0.1479, 0.6312], ["O", 0.3633, 0.7305, 0.683], ["O", 0.7118, 0.3161, 0.6264]]}, "structure_after_r2scan": {"lattice_angstrom": [[9.567, 5.524, 0.0], [-9.567, 5.524, 0.0], [0.0, 0.0, 47.635]], "sites_fractional": [["Ga", 0.9995, 0.4999, 0.5871], ["Ga", 0.1588, 0.8274, 0.5872], ["Ga", 0.0015, 0.0039, 0.5874], ["Ga", 0.161, 0.3301, 0.5912], ["Ga", 0.3303, 0.6658, 0.5899], ["Ga", 0.3318, 0.1596, 0.5924], ["Ga", 0.4971, 0.4958, 0.5837], ["Ga", 0.6686, 0.8367, 0.5906], ["Ga", 0.497, 0.9938, 0.59], ["Ga", 0.6735, 0.3298, 0.5886], ["Ga", 0.8333, 0.6634, 0.5905], ["Ga", 0.8316, 0.1668, 0.5863], ["N", 0.1664, 0.6646, 0.5744], ["N", 0.3303, 0.9958, 0.5763], ["N", 0.1732, 0.1709, 0.576], ["N", 0.3296, 0.4957, 0.5765], ["N", 0.4995, 0.8286, 0.5759], ["N", 0.5012, 0.3291, 0.5775], ["N", 0.6657, 0.6652, 0.577], ["N", 0.8316, 0.9993, 0.5746], ["N", 0.6613, 0.1599, 0.5745], ["N", 0.8322, 0.5001, 0.5745], ["N", 0.9939, 0.8327, 0.575], ["N", 0.0011, 0.3341, 0.5745], ["Ga", 0.1669, 0.6665, 0.5341], ["Ga", 0.3334, 0.9998, 0.5352], ["Ga", 0.1684, 0.168, 0.5352], ["Ga", 0.3307, 0.4993, 0.5346], ["Ga", 0.5001, 0.8331, 0.5351], ["Ga", 0.4998, 0.3306, 0.5348], ["Ga", 0.6686, 0.6685, 0.5347], ["Ga", 0.8329, 0.9996, 0.5342], ["Ga", 0.6654, 0.165, 0.5342], ["Ga", 0.8334, 0.5005, 0.5343], ["Ga", 0.999, 0.8333, 0.5344], ["Ga", 0.0008, 0.3338, 0.5341], ["N", 0.0, 0.5, 0.5211], ["N", 0.1667, 0.8333, 0.5211], ["N", 0.0, 0.0, 0.5211], ["N", 0.1667, 0.3333, 0.5211], ["N", 0.3333, 0.6667, 0.5211], ["N", 0.3333, 0.1667, 0.5211], ["N", 0.5, 0.5, 0.5211], ["N", 0.6667, 0.8333, 0.5211], ["N", 0.5, 0.0, 0.5211], ["N", 0.6667, 0.3333, 0.5211], ["N", 0.8333, 0.6667, 0.5211], ["N", 0.8333, 0.1667, 0.5211], ["Ga", 0.0, 0.5, 0.48], ["Ga", 0.1667, 0.8333, 0.48], ["Ga", 0.0, 0.0, 0.48], ["Ga", 0.1667, 0.3333, 0.48], ["Ga", 0.3333, 0.6667, 0.48], ["Ga", 0.3333, 0.1667, 0.48], ["Ga", 0.5, 0.5, 0.48], ["Ga", 0.6667, 0.8333, 0.48], ["Ga", 0.5, 0.0, 0.48], ["Ga", 0.6667, 0.3333, 0.48], ["Ga", 0.8333, 0.6667, 0.48], ["Ga", 0.8333, 0.1667, 0.48], ["N", 0.1667, 0.6667, 0.4665], ["N", 0.3333, 1.0, 0.4665], ["N", 0.1667, 0.1667, 0.4665], ["N", 0.3333, 0.5, 0.4665], ["N", 0.5, 0.8333, 0.4665], ["N", 0.5, 0.3333, 0.4665], ["N", 0.6667, 0.6667, 0.4665], ["N", 0.8333, 1.0, 0.4665], ["N", 0.6667, 0.1667, 0.4665], ["N", 0.8333, 0.5, 0.4665], ["N", 0.0, 0.8333, 0.4665], ["N", 1.0, 0.3333, 0.4665], ["Ga", 0.1667, 0.6667, 0.4254], ["Ga", 0.3333, 1.0, 0.4254], ["Ga", 0.1667, 0.1667, 0.4254], ["Ga", 0.3333, 0.5, 0.4254], ["Ga", 0.5, 0.8333, 0.4254], ["Ga", 0.5, 0.3333, 0.4254], ["Ga", 0.6667, 0.6667, 0.4254], ["Ga", 0.8333, 1.0, 0.4254], ["Ga", 0.6667, 0.1667, 0.4254], ["Ga", 0.8333, 0.5, 0.4254], ["Ga", 0.0, 0.8333, 0.4254], ["Ga", 1.0, 0.3333, 0.4254], ["N", 0.0, 0.5, 0.412], ["N", 0.1667, 0.8333, 0.412], ["N", 0.0, 0.0, 0.412], ["N", 0.1667, 0.3333, 0.412], ["N", 0.3333, 0.6667, 0.412], ["N", 0.3333, 0.1667, 0.412], ["N", 0.5, 0.5, 0.412], ["N", 0.6667, 0.8333, 0.412], ["N", 0.5, 0.0, 0.412], ["N", 0.6667, 0.3333, 0.412], ["N", 0.8333, 0.6667, 0.412], ["N", 0.8333, 0.1667, 0.412], ["Ga", 0.0, 0.5, 0.3709], ["Ga", 0.1667, 0.8333, 0.3709], ["Ga", 0.0, 0.0, 0.3709], ["Ga", 0.1667, 0.3333, 0.3709], ["Ga", 0.3333, 0.6667, 0.3709], ["Ga", 0.3333, 0.1667, 0.3709], ["Ga", 0.5, 0.5, 0.3709], ["Ga", 0.6667, 0.8333, 0.3709], ["Ga", 0.5, 0.0, 0.3709], ["Ga", 0.6667, 0.3333, 0.3709], ["Ga", 0.8333, 0.6667, 0.3709], ["Ga", 0.8333, 0.1667, 0.3709], ["N", 0.1667, 0.6667, 0.3575], ["N", 0.3333, 1.0, 0.3575], ["N", 0.1667, 0.1667, 0.3575], ["N", 0.3333, 0.5, 0.3575], ["N", 0.5, 0.8333, 0.3575], ["N", 0.5, 0.3333, 0.3575], ["N", 0.6667, 0.6667, 0.3575], ["N", 0.8333, 1.0, 0.3575], ["N", 0.6667, 0.1667, 0.3575], ["N", 0.8333, 0.5, 0.3575], ["N", 0.0, 0.8333, 0.3575], ["N", 1.0, 0.3333, 0.3575], ["H", 0.3333, 1.0, 0.3361], ["H", 0.1667, 0.1667, 0.3361], ["H", 0.3333, 0.5, 0.3361], ["H", 0.5, 0.8333, 0.3361], ["H", 0.6667, 0.6667, 0.3361], ["H", 0.6667, 0.1667, 0.3361], ["H", 0.8333, 0.5, 0.3361], ["H", 0.0, 0.8333, 0.3361], ["H", 1.0, 0.3333, 0.3361], ["Ga", 0.0024, 0.5069, 0.0014], ["Ga", 0.1707, 0.8415, 0.0006], ["Ga", 0.997, 0.0037, 0.0008], ["Ga", 0.1634, 0.3337, 0.9969], ["Ga", 0.3336, 0.6694, 0.0014], ["Ga", 0.3362, 0.1709, 0.9966], ["Ga", 0.5026, 0.5046, 0.999], ["Ga", 0.6661, 0.8292, 0.0014], ["Ga", 0.4996, 0.0004, 0.9994], ["Ga", 0.6762, 0.3367, 0.9975], ["Ga", 0.8413, 0.6722, 0.9993], ["Ga", 0.8304, 0.1668, 0.0092], ["N", 0.168, 0.6731, 0.0145], ["N", 0.3376, 0.0079, 0.0133], ["N", 0.1684, 0.1702, 0.0119], ["N", 0.3311, 0.498, 0.0126], ["N", 0.5035, 0.8361, 0.0141], ["N", 0.5053, 0.3361, 0.011], ["N", 0.6705, 0.6664, 0.0138], ["N", 0.8307, 0.9996, 0.0151], ["N", 0.6646, 0.1682, 0.0145], ["N", 0.8345, 0.5029, 0.0136], ["N", 0.0028, 0.8406, 0.0139], ["N", 0.0003, 0.3349, 0.0137], ["Ga", 0.1673, 0.6684, 0.0548], ["Ga", 0.3337, 0.0017, 0.0539], ["Ga", 0.1682, 0.1678, 0.0533], ["Ga", 0.3332, 0.4993, 0.0537], ["Ga", 0.5005, 0.8341, 0.0546], ["Ga", 0.5005, 0.3333, 0.0529], ["Ga", 0.6672, 0.6657, 0.0543], ["Ga", 0.833, 0.9977, 0.056], ["Ga", 0.6635, 0.1669, 0.0553], ["Ga", 0.8326, 0.5003, 0.0542], ["Ga", 0.0003, 0.8337, 0.0544], ["Ga", 0.0031, 0.3359, 0.0552], ["N", 0.0, 0.5, 0.068], ["N", 0.1667, 0.8333, 0.068], ["N", 0.0, 0.0, 0.068], ["N", 0.1667, 0.3333, 0.068], ["N", 0.3333, 0.6667, 0.068], ["N", 0.3333, 0.1667, 0.068], ["N", 0.5, 0.5, 0.068], ["N", 0.6667, 0.8333, 0.068], ["N", 0.5, 0.0, 0.068], ["N", 0.6667, 0.3333, 0.068], ["N", 0.8333, 0.6667, 0.068], ["N", 0.8333, 0.1667, 0.068], ["Ga", 0.0, 0.5, 0.109], ["Ga", 0.1667, 0.8333, 0.109], ["Ga", 0.0, 0.0, 0.109], ["Ga", 0.1667, 0.3333, 0.109], ["Ga", 0.3333, 0.6667, 0.109], ["Ga", 0.3333, 0.1667, 0.109], ["Ga", 0.5, 0.5, 0.109], ["Ga", 0.6667, 0.8333, 0.109], ["Ga", 0.5, 0.0, 0.109], ["Ga", 0.6667, 0.3333, 0.109], ["Ga", 0.8333, 0.6667, 0.109], ["Ga", 0.8333, 0.1667, 0.109], ["N", 0.1667, 0.6667, 0.1225], ["N", 0.3333, 1.0, 0.1225], ["N", 0.1667, 0.1667, 0.1225], ["N", 0.3333, 0.5, 0.1225], ["N", 0.5, 0.8333, 0.1225], ["N", 0.5, 0.3333, 0.1225], ["N", 0.6667, 0.6667, 0.1225], ["N", 0.8333, 1.0, 0.1225], ["N", 0.6667, 0.1667, 0.1225], ["N", 0.8333, 0.5, 0.1225], ["N", 0.0, 0.8333, 0.1225], ["N", 1.0, 0.3333, 0.1225], ["Ga", 0.1667, 0.6667, 0.1636], ["Ga", 0.3333, 1.0, 0.1636], ["Ga", 0.1667, 0.1667, 0.1636], ["Ga", 0.3333, 0.5, 0.1636], ["Ga", 0.5, 0.8333, 0.1636], ["Ga", 0.5, 0.3333, 0.1636], ["Ga", 0.6667, 0.6667, 0.1636], ["Ga", 0.8333, 1.0, 0.1636], ["Ga", 0.6667, 0.1667, 0.1636], ["Ga", 0.8333, 0.5, 0.1636], ["Ga", 0.0, 0.8333, 0.1636], ["Ga", 1.0, 0.3333, 0.1636], ["N", 0.0, 0.5, 0.177], ["N", 0.1667, 0.8333, 0.177], ["N", 0.0, 0.0, 0.177], ["N", 0.1667, 0.3333, 0.177], ["N", 0.3333, 0.6667, 0.177], ["N", 0.3333, 0.1667, 0.177], ["N", 0.5, 0.5, 0.177], ["N", 0.6667, 0.8333, 0.177], ["N", 0.5, 0.0, 0.177], ["N", 0.6667, 0.3333, 0.177], ["N", 0.8333, 0.6667, 0.177], ["N", 0.8333, 0.1667, 0.177], ["Ga", 0.0, 0.5, 0.2181], ["Ga", 0.1667, 0.8333, 0.2181], ["Ga", 0.0, 0.0, 0.2181], ["Ga", 0.1667, 0.3333, 0.2181], ["Ga", 0.3333, 0.6667, 0.2181], ["Ga", 0.3333, 0.1667, 0.2181], ["Ga", 0.5, 0.5, 0.2181], ["Ga", 0.6667, 0.8333, 0.2181], ["Ga", 0.5, 0.0, 0.2181], ["Ga", 0.6667, 0.3333, 0.2181], ["Ga", 0.8333, 0.6667, 0.2181], ["Ga", 0.8333, 0.1667, 0.2181], ["N", 0.1667, 0.6667, 0.2315], ["N", 0.3333, 1.0, 0.2315], ["N", 0.1667, 0.1667, 0.2315], ["N", 0.3333, 0.5, 0.2315], ["N", 0.5, 0.8333, 0.2315], ["N", 0.5, 0.3333, 0.2315], ["N", 0.6667, 0.6667, 0.2315], ["N", 0.8333, 1.0, 0.2315], ["N", 0.6667, 0.1667, 0.2315], ["N", 0.8333, 0.5, 0.2315], ["N", 0.0, 0.8333, 0.2315], ["N", 1.0, 0.3333, 0.2315], ["H", 0.3333, 1.0, 0.2529], ["H", 0.1667, 0.1667, 0.2529], ["H", 0.3333, 0.5, 0.2529], ["H", 0.5, 0.8333, 0.2529], ["H", 0.6667, 0.6667, 0.2529], ["H", 0.6667, 0.1667, 0.2529], ["H", 0.8333, 0.5, 0.2529], ["H", 0.0, 0.8333, 0.2529], ["H", 1.0, 0.3333, 0.2529], ["O", 0.5113, 0.5289, 0.9606], ["O", 0.6921, 0.8347, 0.9628], ["O", 0.13, 0.9801, 0.6802], ["La", 0.5064, 0.5707, 0.7987], ["Be", 0.8038, 0.5311, 0.8322], ["La", 0.1608, 0.0452, 0.7287], ["O", 0.1233, 0.5023, 0.7148], ["O", 0.5044, 0.8483, 0.7535], ["La", 0.2243, 0.4022, 0.749], ["O", 0.9377, 0.1124, 0.6678], ["O", 0.1203, 0.4125, 0.8398], ["O", 0.9053, 0.0247, 0.8461], ["Be", 0.984, 0.6488, 0.638], ["Be", 0.1479, 0.4257, 0.808], ["O", 0.7002, 0.7981, 0.8956], ["O", 0.348, 0.9869, 0.7216], ["O", 0.8759, 0.3375, 0.6707], ["La", 0.2835, 0.9499, 0.8715], ["La", 0.9222, 0.3112, 0.9373], ["O", 0.1347, 0.326, 0.9584], ["O", 0.2202, 0.1144, 0.8935], ["O", 0.3705, 0.9382, 0.7982], ["O", 0.4908, 0.9732, 0.6282], ["O", 0.7179, 0.0266, 0.7113], ["La", 0.9054, 0.7436, 0.7806], ["O", 0.9338, 0.948, 0.7491], ["O", 0.2221, 0.7378, 0.8495], ["Be", 0.8139, 0.9767, 0.9528], ["Be", 0.973, 0.1648, 0.636], ["La", 0.5035, 0.6728, 0.6576], ["O", 0.7239, 0.3574, 0.8365], ["O", 0.6835, 0.8433, 0.6292], ["O", 0.6882, 0.4618, 0.6978], ["La", 0.5697, 0.9183, 0.8063], ["O", 0.1803, 0.8655, 0.9625], ["O", 0.0652, 0.8034, 0.901], ["La", 0.5462, 0.3979, 0.7363], ["La", 0.2902, 0.747, 0.7287], ["La", 0.181, 0.721, 0.8024], ["O", 0.9801, 0.2501, 0.8901], ["O", 0.3324, 0.1824, 0.9572], ["O", 0.9616, 0.0184, 0.9629], ["La", 0.3318, 0.399, 0.9295], ["La", 0.2168, 0.2138, 0.6626], ["Be", 0.6282, 0.1969, 0.853], ["O", 0.0811, 0.7231, 0.7523], ["O", 0.2937, 0.238, 0.7605], ["O", 0.5507, 0.4061, 0.911], ["O", 0.3396, 0.6915, 0.9641], ["La", 0.1379, 0.2169, 0.861], ["O", 0.1187, 0.791, 0.6245], ["O", 0.0165, 0.5063, 0.9637], ["O", 0.4641, 0.1614, 0.8508], ["La", 0.9302, 0.2333, 0.7081], ["La", 0.8063, 0.33, 0.7877], ["O", 0.5111, 0.0108, 0.9616], ["O", 0.0043, 0.0407, 0.6247], ["La", 0.7061, 0.631, 0.9316], ["O", 0.0994, 0.972, 0.8038], ["O", 0.3779, 0.3555, 0.8225], ["O", 0.3146, 0.6471, 0.6278], ["O", 0.9783, 0.4997, 0.6257], ["La", 0.5751, 0.3426, 0.6597], ["La", 0.6886, 0.81, 0.7341], ["O", 0.0453, 0.3147, 0.7869], ["La", 0.7769, 0.78, 0.851], ["La", 0.5308, 0.3889, 0.8623], ["La", 0.5126, 0.8339, 0.9347], ["La", 0.3569, 0.1463, 0.7999], ["O", 0.271, 0.5637, 0.7951], ["O", 0.8147, 0.3322, 0.7386], ["O", 0.5388, 0.7219, 0.8378], ["O", 0.7004, 0.2332, 0.8862], ["La", 0.7544, 0.0474, 0.8825], ["La", 0.3298, 0.6086, 0.8642], ["La", 0.1168, 0.9907, 0.9351], ["O", 0.5306, 0.1126, 0.6816], ["O", 0.7382, 0.8256, 0.7944], ["O", 0.8701, 0.6884, 0.9615], ["La", 0.9243, 0.4056, 0.8637], ["O", 0.4321, 0.4451, 0.653], ["O", 0.1437, 0.2399, 0.7122], ["O", 0.8509, 0.1923, 0.6246], ["O", 0.5705, 0.2538, 0.7724], ["O", 0.0321, 0.6613, 0.671], ["O", 0.4633, 0.5551, 0.7471], ["O", 0.7452, 0.0969, 0.7794], ["O", 0.6633, 0.0855, 0.8405], ["La", 0.5317, 0.1857, 0.93], ["O", 0.8589, 0.611, 0.8644], ["O", 0.7548, 0.6129, 0.7483], ["O", 0.1238, 0.3156, 0.6299], ["O", 0.9776, 0.532, 0.9032], ["O", 0.3339, 0.4092, 0.8795], ["Be", 0.9679, 0.6572, 0.8889], ["O", 0.6941, 0.5746, 0.8222], ["La", 0.6806, 0.046, 0.6591], ["La", 0.9089, 0.5505, 0.714], ["Be", 0.8536, 0.3439, 0.6375], ["La", 0.9005, 0.861, 0.6581], ["O", 0.4295, 0.9526, 0.9038], ["La", 0.1394, 0.5232, 0.6615], ["La", 0.1602, 0.6824, 0.9353], ["O", 0.9323, 0.5687, 0.8106], ["O", 0.7119, 0.3174, 0.9602], ["O", 0.7011, 0.7756, 0.6871], ["O", 0.7765, 0.0637, 0.9333], ["O", 0.3931, 0.2306, 0.7], ["O", 0.8443, 0.6568, 0.6293], ["Be", 0.4193, 0.1093, 0.7003], ["La", 0.2898, 0.9066, 0.6562], ["O", 0.3258, 0.6235, 0.9106], ["La", 0.5922, 0.0846, 0.7401], ["La", 0.941, 0.062, 0.7931], ["O", 0.3414, 0.1479, 0.631], ["O", 0.3534, 0.7459, 0.6831], ["O", 0.7061, 0.3178, 0.6259]]}, "definitions": "The barrier for holes is the channel's valence edge less the insulator's, and that for electrons is the insulator's conduction edge less the channel's. By our own rule, the glass's valence edge passes over one filled level for every 20 anions, which in oxides usually puts it 0.2 to 0.7 eV under the highest, and with nitrogen can put it further. Its conduction edge passes over up to as many empty levels that are spread over fewer than ten atoms.", "run_times": ["r²SCAN and HSE06 on the channel's crystal (4 atoms): 11 s on 16 vCPUs (Intel Xeon).", "melt, quench and vibrations of the glass with PET-MAD, 6 runs (96 atoms): 1,559 to 2,398 s each on 4 vCPUs (AMD EPYC).", "r²SCAN relaxation of the glass in the DFT code, 6 runs (96 atoms): 263 to 1,312 s each on 16 vCPUs (Intel Xeon).", "levels of the glass in the DFT code, once with HSE06 and twice with dielectric-dependent PBE0, 6 runs (96 atoms): 370 to 572 s each on 16 vCPUs (Intel Xeon).", "melt and quench of the insulator on the channel with PET-MAD, 10 runs (285 atoms): 829 to 1,765 s each on 16 vCPUs (AMD EPYC, Intel Xeon).", "r²SCAN relaxation of the stack in the DFT code, 10 runs (375 atoms): 429 to 1,520 s each on 16 vCPUs (Intel Xeon)."]}